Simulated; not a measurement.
{"formula": "CsK2Au3Bi2", "space_group": "R-3m", "property": "orbital make-up of the electronic states", "method": {"name": "r²SCAN+rVV10, with Löwdin's projections of the states", "program": "our DFT code", "known_error": "In our tests on 61 crystals, our DFT code and VASP agreed within 0.05 eV on a centre and 1 point on a share nine times in ten, but another choice of orbitals often changes a share by 10 to 60% of itself, and typically moves a centre by 0.1 eV, or by 0.3 for an early metal's d and 0.7 for a metal's p."}, "notes": ["Our DFT code projects the states on free atoms' orbitals, made orthogonal by Löwdin's method, and our own script averages over energy, so counts and shares are approximate.", "A shell's centre is the mean energy of the middle 80% of its filled states, over all its element's atoms, and its marks are the means around their 10% and 90% points. Its count includes its share of the bonds, so a formally empty shell has one too.", "The shares of the highest filled and the lowest empty state are means over any states that are degenerate with them. Those within 0.3 eV can differ, since a flatter band nearby can outweigh that state.", "The empty d shell of Cs isn't projected on, so the other atoms' shares take in part of that weight.", "These states are calculated without spin–orbit coupling, which would split Au 5d, Bi 6p and Cs 5p, and could mix or swap the make-up of the band edges.", "The remaining notes are on the crystal's structure and ground state.", "The ground state's two gaps alone don't show whether spin–orbit coupling has inverted the bands.", "Without spin–orbit coupling, the gap in r²SCAN+rVV10 of a compound of Pb, Bi or Po can be far wider than the real one, as it is in PbTe and Bi₂Te₃.", "With spin–orbit coupling a gap in r²SCAN+rVV10 is usually too narrow, unless the bands are inverted, so it needn't be nearer the real one than the gap without."], "caution": "Some of these results are doubtful; see the notes after them.", "structure": {"cell": {"a": 6.317, "c": 22.154}, "sites": [["Cs", "3a", 0, 0, 0], ["K", "6c", 0, 0, 0.4233], ["Au", "9d", 0.5, 0, 0.5], ["Bi", "6c", 0, 0, 0.26]], "relaxed_in": "r²SCAN+rVV10", "starting_structure": "a calculated one from the Open Quantum Materials Database"}, "values": {"filled_shells": {"Cs 5p": {"electrons_per_atom": 6.0, "centre_eV": -9.25, "lower_mark_eV": -9.3, "upper_mark_eV": -9.2}, "K 3p": {"electrons_per_atom": 6.0, "centre_eV": -14.7, "lower_mark_eV": -14.9, "upper_mark_eV": -14.6}, "Au 5d": {"electrons_per_atom": 9.8, "centre_eV": -3.58, "lower_mark_eV": -4.5, "upper_mark_eV": -2.5}, "Bi 6s": {"electrons_per_atom": 1.8, "centre_eV": -10.47, "lower_mark_eV": -11.0, "upper_mark_eV": -6.2}, "Bi 6p": {"electrons_per_atom": 4.1, "centre_eV": -1.7, "lower_mark_eV": -4.6, "upper_mark_eV": -0.4}}, "shares_within_0.3_eV_of_the_valence_band_top_percent": {"Bi 6p": 73, "Au 5d": 15, "the rest": 12}, "shares_within_0.3_eV_of_the_conduction_band_bottom_percent": {"Bi 6p": 9, "Bi 6s": 2, "Au 5d": 2, "the rest": 87}, "shares_of_the_highest_filled_state_percent": {"Bi 6p": 83, "Au 5d": 11, "the rest": 6}, "shares_of_the_lowest_empty_state_percent": {"Bi 6p": 8, "Bi 6s": 4, "the rest": 88}}, "ground_state": {"method": "r²SCAN+rVV10", "program": "our DFT code", "energy_above_hull_meV_per_atom": 0, "magnetic_order": "none"}, "notes_on_the_results": {"notes": ["Energies are from the valence-band top, and states are counted down to −12 eV, or −17 for Cs 5p, K 3p, Bi 6s and Bi 6p. A shell may have gaps between its marks, so its centre is a mean and needn't be a level. Weight in a distant band can pull a mark far out, and the centre too.", "The highest energy at which Cs 5p holds most of the states is −9.08 eV, and the next band begins 3.55 eV above that. The highest energy at which K 3p holds most of the states is −14.58 eV, and the next band begins 3.40 eV above that.", "The rest of the states lies in shells that aren't named, such as most elements' outer s, or in no orbital, as between the atoms. At the conduction-band bottom it is so large that the named shells are a poor description. Most metals' empty p shells aren't projected on, so their neighbours' counts and shares take in part of that weight."]}, "run_times": {"this_property": ["Our DFT code, r²SCAN+rVV10 single point with density of states (8 atoms, 6×6×6 k-mesh, 11×11×11 k-mesh for the density of states): 20 s on 16 vCPUs (Intel Xeon)."]}}